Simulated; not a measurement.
{"formula": "Ti3Ru2Pd", "space_group": "P4/mmm", "property": "optical response and colour of a metal", "method": {"name": "r²SCAN", "program": "dft", "known_error": "In our tests on 21 metals, its reflectance near 633 nm missed the measured one by 4 percentage points in the median, but by 19 to 28 in copper, TiN and AuAl₂, and in an earlier test by 38 in VN."}, "notes": ["The spectrum is that of independent particles, without local fields or spin–orbit coupling. The free electrons' damping isn't calculated, but taken as 0.1 eV. The transitions between bands are smeared by 0.1 eV, and their lifetimes, which would smooth peaks and dips, are left out.", "A reflectance is a flat surface's at normal incidence, and the colour is that of its mirror reflection in daylight. They and ε are means over polarisations. The film is free-standing and has that mean ε, and the sunlight is AM1.5G. The sphere is far smaller than the wavelength, and a value for a range is a mean over photon energy. The dip is the lowest clear local minimum from 390 to 750 nm, and its place is only rough.", "The lowest plasmon is taken as the first energy at which ε₁ rises through zero with an ε₂ under 2, or under 5 if that zero is sharp. The strongest peak of energy loss can lie far higher. Over 8 eV ε₁ often grazes zero, so the plasmon can be many eV wide, and another zero could have counted. Its energy hasn't been tested against measurement."], "values": {"unscreened_plasma_energy_of_free_electrons_eV": 4.08, "least_unscreened_plasma_energy_over_polarisations_eV": 4.01, "polarisation_of_plasmon_and_onset": "none, as they are those of the mean ε", "lowest_plasmon_eV": 10.95, "interband_onset_eV": null, "reflectance_percent": {"450 nm": 52, "550 nm": 52, "633 nm": 51, "650 nm": 50}, "permittivity_at_633_nm": {"ε1": 11, "ε2": 23}, "dip_in_reflectance": {"wavelength_nm": 720, "reflectance_percent": 49}, "interband_ε2": {"0.5 eV": 61, "0.75 eV": 37, "1 eV": 30, "1.25 eV": 24, "1.5 eV": 21, "2 eV": 23, "3 eV": 27, "5 eV": 12}, "colour_CIELAB": {"L*": 77, "a*": 0, "b*": -1, "C*": 1}, "sunlight_absorbed_by_an_opaque_piece_percent": 44, "daylight_through_a_10_nm_film_percent": 19, "width_of_hyperbolic_range_eV": 0.0, "absorption_of_a_small_sphere_in_water_um2_per_um3": {"400 to 700 nm": 8.6, "700 to 1350 nm": 5.3}, "mean_interband_ε2_from_800_to_2500_nm": 32}, "structure": {"cell": {"a": 3.08, "c": 9.371}, "sites": [["Ti", "1a", 0, 0, 0], ["Ti", "2g", 0, 0, 0.3232], ["Ru", "2h", 0.5, 0.5, 0.1648], ["Pd", "1d", 0.5, 0.5, 0.5]], "relaxed_in": "r²SCAN", "starting_structure": "a calculated one from the Alexandria database"}, "ground_state": {"method": "r²SCAN", "program": "dft", "energy_above_hull_meV_per_atom": 48, "magnetic_order": "none"}, "notes_on_the_results": {"notes": ["The free electrons' plasma energy is 4.08 eV (4.0 across c and 4.2 along c). The mean ε₁ first rises through zero at 1.19 eV, but with an ε₂ of 25 that is too damped to count as a plasmon. The lowest zero that is sharp, or has little loss, is the plasmon at 10.95 eV.", "Up to 8 eV, the mean ε₂ of the transitions between bands has a local peak of 28 at 2.9 eV. It is already over 1 at 0.3 eV, the lowest energy that is looked at, so no onset is given. A clear window, in which it stays under 1 just above the plasmon, is looked for only where the plasmon lies under 5 eV.", "At 633 nm, by axis, ε is 13 + 27i across c and 7.7 + 15i along c. Depending on the polarisation, it reflects 54% across c and 44% along c, a contrast of 10 points.", "The absorption of a small sphere of it in water has no strong, clear peak between 0.5 and 5 eV, but rises to 36 μm² per μm³ by 5 eV. The sphere's plasmon needs ε₁ near −3.5 and a small ε₂.", "From 1.02 eV to 1.61 eV, ε₁ is negative for one polarisation and positive for another, and that is the widest of several such stretches. But to count as hyperbolic it has to be larger in size than ε₂ in both, and no such range is 0.05 eV wide. Within that stretch it comes nearest at 1.28 eV, where ε is 8.4 + 25i across c and −8.4 + 24i along c."]}, "run_times": {"this_property": ["r²SCAN single point with independent-particle optics (6 atoms, 726 k-points, 363-point k-mesh for the optics, 103 bands, k·p interpolation between the k-points): 58 s on 4 vCPUs (AMD EPYC)."]}}